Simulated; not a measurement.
{"fragment": "I", "formula": "I", "covered_by": "iPr-dad*, 1 in the cell, or 0.7 a nm²", "abbreviations": {"iPr-dad": "1,4-diisopropyl-1,4-diazabutadiene, C8H16N2"}, "face": "CoSi₂(111)", "about": "Part of a network of reactions for the thermal atomic layer deposition of CoSi2 on itself. The slab was cut from the crystal at rev-vdW-DF2's lattice (a = 5.349 Å), and is 10.7 Å thick, with its lowest 50% of atoms held and Si outermost. In rev-vdW-DF2 it had the lowest surface energy of 18 endings of 9 low-index faces that aren't polar, each in its smallest cell, at chemical potentials midway between those of the film's equilibria with its two neighbouring solids. In rev-vdW-DF2's tests of this slab with Cl, CO and an adatom, a finer k-mesh than the energies' moved an energy of adsorption by up to 0.02 eV (1.6%), a wider cell (where the site was the same) by 0.01 eV (1.2%), and more held layers by 0.09 eV (7.5%), where the percentages are of those energies' mean size.", "method": "Plane-wave PAW DFT in our DFT code. rev-vdW-DF2 made the structures and vibrations, from starts that learned potentials proposed, and r²SCAN+rVV10, optB88-vdW and RPBE are single points on those structures. optB88-vdW is close kin to rev-vdW-DF2, so their agreement shows little. RPBE has no dispersion, so it binds large fragments too weakly, to the slab and to each other. A star marks what is adsorbed. Energies are electronic, with no zero-point energy unless they say so. PET-MAD ran with D3 dispersion. The slab is Co48Si96, with its lowest 72 atoms held, in a cell of 1.49 nm² by 27.5 Å, with a dipole correction. Its k-mesh is 2×2 shifted for structures and 3×3 shifted for energies, which are extrapolated from a Gaussian smearing of 0.2 eV. Each energy had a search for lower electronic states. rev-vdW-DF2's also tested for a magnet, and the other methods have spin only where it found one. In a bond or a structure the slab's atoms are marked (s) and the layer's (l), and z is from the slab's highest atom under the layer alone. Atoms count as bonded within 1.22 times the sum of their covalent radii plus 0.1 Å, and hollows of different stacking aren't told apart. Wavenumbers are with the slab held still, so by the reduced mass the stretch of a bond to one of its atoms is too low, by up to about half where that atom is much the lighter. The layer is held still too, so the stretch of a heavy atom's bond to one of its light atoms can be several times too low. The layer's copies are spectators, and whatever the equation names is added to them. Every structure has that same count, which stay whole on the slab but are arranged anew, and its energy is taken against the layer alone, as its own search arranged it, which needn't be the lowest way. What is added can squeeze the spectators into the rest of a small cell, which can cost more than on a wide face at this coverage. Only a metal atom that is added, bare or in a complex, may bond to spectators, and not if one of its ligands is their like. Any other bond to one counts as another species, and so as another step. Whether such a layer would form, or last at a process's temperature, isn't tested here.", "the_layer_alone_in_rev-vdW-DF2": {"copies_by_their_bonds": {"N to 1 Co and 1 Si (×2)": 1}}, "known_errors": ["Against 9 binding energies of H, O and small molecules on Ru, Rh and Ir, derived from measurements, the mean absolute error was 0.33 eV (29% of the mean size) in rev-vdW-DF2, 0.49 (43%) in r²SCAN+rVV10, 0.33 (29%) in optB88-vdW and 0.29 (25%) in RPBE. In rev-vdW-DF2, all of them were too strong. RPBE's error is mostly that of NH₃ and two alkanes, which it binds too weakly or not at all. In rev-vdW-DF2, 7 differences between them of over 0.2 eV (0.61 on average) were 25% off, and 100% had the right sign. So rev-vdW-DF2 missed our pass mark (0.2 eV and 25%, with differences under 50% off and 85% right in sign). Trends between faces are barely tested. No measured case had a halogen, a precursor or a large ligand, or was on Mo or a compound.", "That check is of clean faces. Among spectators only two values were checked, water's binding among O on Ru and CO's barrier to burning among O on Rh (with 0.44 of a layer, against the measured 0.5), and the mean absolute error was 0.18 eV (20% of the mean size) in rev-vdW-DF2, 0.33 (37%) in r²SCAN+rVV10, 0.18 (21%) in optB88-vdW and 0.27 (30%) in RPBE. These are too few for a pass.", "A lower arrangement may exist. A fragment that is no step's reactant has seldom had such a start.", "Of 161 random states and tops on covered faces, a search twice as long from another seed found one lower by over 0.1 eV for 29 (18%), by 1.12 eV at most, and only a higher one for 25. It found one for 1 of the 2 that had none.", "In 14 random cases with no spin in the narrower cells, VASP's r²SCAN+rVV10 gave the saddles' heights over their two ends within 0.008 eV of this program's on average (1.0% of their mean size), and 0.04 eV at worst."], "search": "The learned potential PET-MAD relaxed 68 starts, and then 32 changes to the lowest. Another learned potential relaxed the lowest again. DFT relaxed 4 of the proposed structures.", "reaction": "I(g) → I*", "its_energy_eV": {"covered": {"rev-vdW-DF2": -2.59, "r²SCAN+rVV10": -2.73, "optB88-vdW": -2.55, "RPBE": -1.99, "range": "0.74 eV, 30% of their mean size (0.18 eV without RPBE)", "signs": "agree"}, "clean": {"rev-vdW-DF2": -2.52, "r²SCAN+rVV10": -2.64, "optB88-vdW": -2.46, "RPBE": -1.97}}, "rise_from_the_clean_face_eV": {"rev-vdW-DF2": -0.08, "r²SCAN+rVV10": -0.09, "optB88-vdW": -0.09, "RPBE": -0.03, "range": "0.06 eV, of values near zero (0.01 eV without RPBE)", "signs": "too near zero to tell"}, "in_rev-vdW-DF2": {"bonded": "I to 1 Co and 1 Si", "bonded_on_the_clean_face": "I to 1 Co and 1 Si", "bonds_to_the_slab_Å": {"I1–Co(s)": [2.68], "I1–Si(s)": [2.83]}, "bader_charge_e": -0.3, "work_function_eV": {"the_layer_alone": 4.18, "with_it": 4.2}, "wavenumbers_cm-1": "26 35 106", "to_the_nearest_spectators_Å": ["I1–H(l) 3.88"], "structure_Å": "I1 0.00 0.00 2.04; Co(s) 0.37 0.02 -0.62; Si(s) -1.90 0.02 -0.06; H(l) -3.47 1.65 2.61"}, "notes": ["Some of the clean face's values are from a cell of another width."], "run_times": ["a search for a fragment's layers with the learned potential PET-MAD (274 atoms): 5,647 s on 16 vCPUs (AMD EPYC).", "anneals by molecular dynamics, and relaxations with a learned potential, and not DFT (170 atoms): 119 s on one shared H100.", "relaxations with a learned potential, and not DFT, 2 runs (170 to 171 atoms): 2 s each on one shared H100.", "rev-vdW-DF2 relaxation of a slab in our DFT code, 10 runs (170 to 171 atoms): 215 to 687 s each on 16 vCPUs (AMD EPYC, Intel Xeon).", "rev-vdW-DF2 single point on a slab in our DFT code, with a search for lower electronic states, 3 runs (170 atoms): 102 to 1,217 s each on 16 vCPUs (AMD EPYC, Intel Xeon).", "a search for a fragment's poses with the learned potential PET-MAD (145 atoms): 114 s on 16 vCPUs (Intel Xeon).", "a search for a fragment's poses among spectators with the learned potential PET-MAD (171 atoms): 390 s on 16 vCPUs (AMD EPYC).", "r²SCAN+rVV10 single point on a slab in our DFT code, with a search for lower electronic states, 2 runs (170 to 171 atoms): 292 to 453 s each on 16 vCPUs (AMD EPYC, Intel Xeon).", "optB88-vdW single point on a slab in our DFT code, with a search for lower electronic states, 2 runs (170 to 171 atoms): 130 to 143 s each on 16 vCPUs (AMD EPYC, Intel Xeon).", "RPBE single point on a slab in our DFT code, with a search for lower electronic states, 2 runs (170 to 171 atoms): 61 to 120 s each on 16 vCPUs (AMD EPYC).", "a run of our DFT code that needed more memory (171 atoms): 831 s on 16 vCPUs (AMD EPYC).", "rev-vdW-DF2 single point on a slab in our DFT code, with a search for lower electronic states (171 atoms): 691 s on 32 vCPUs (Intel Xeon).", "rev-vdW-DF2 force constants of an adsorbate by finite differences in our DFT code (171 atoms): 344 s on 16 vCPUs (Intel Xeon)."]}